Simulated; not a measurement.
{"formula": "Rb3Ag2CoF9", "space_group": "C2/m", "property": "magnetic ground state among collinear orders", "method": {"name": "r²SCAN+U (U = 2.3 eV on Co)", "program": "dft", "known_error": "On oxides and halides with a U in our tests, it told rightly whether a magnet has a net moment or is an antiferromagnet in 158 of 184, missed measured ordered moments by 0.3 μB on average, and gave an order to 10 of 11 that really have none. Its competing phases and elements may have used any of our builds. Put on one zero, their energies agreed within 0.13 meV per atom in nine of ten, but about one magnetic run in fifty ended in another state."}, "notes": ["The moments are spins alone, and a site's is that within a sphere whose radius is about 0.4 of its atom's shortest bond.", "A label such as F2 counts that element's sites, in the structure's order.", "The polarisation is averaged over about 0.1 eV.", "With a U, an order of the d orbitals can distort a crystal far more than it really does."], "caution": "Some of these results are doubtful; see the notes after them.", "structure": {"cell": {"a": 10.516, "b": 6.122, "c": 7.47, "beta": 90.3}, "sites": [["Rb", "2a", 0, 0, 0], ["Rb", "4i", 0.3314, 0, 0.3174], ["Ag", "4i", 0.3342, 0, 0.8205], ["Co", "2c", 0, 0, 0.5], ["F", "2b", 0, 0.5, 0], ["F", "4e", 0.25, 0.25, 0], ["F", "4i", 0.1554, 0, 0.6446], ["F", "8j", 0.0709, 0.2258, 0.3536]], "relaxed_in": "r²SCAN+U (U = 2.3 eV on Co)", "starting_structure": "a calculated one from the Alexandria database"}, "values": {"magnetic_order": "ferrimagnetic", "kind_of_order_is_decided_in_this_method": true, "net_moment_μB_per_formula_unit": 3.0, "magnetisation_T": 0.15, "site_moments_μB": {"Ag": -0.25, "Co": 3.07, "F2": -0.08, "F1": -0.1, "F4": 0.09, "F3": 0.06}, "spin_polarisation_at_fermi_level_percent": 100, "whole_band_gap_of_the_insulating_spin_eV": 0.6, "list_of_orders": [{"order": "parallel spins on Co with Ag opposed", "energy_meV_per_magnetic_atom": 0}, {"order": "spins opposed in half of the Co–Co pairs at 6.08 Å and all at 7.47 Å", "energy_meV_per_magnetic_atom": 57}, {"order": "spins opposed in 1/4 of the Co–Co pairs at 6.08 Å and half at 7.47 Å", "energy_meV_per_magnetic_atom": 65}, {"order": "spins opposed in all of the Co–Co pairs at 6.08 Å and all at 7.47 Å", "energy_meV_per_magnetic_atom": 86}]}, "ground_state": {"method": "r²SCAN+U", "program": "dft", "energy_above_hull_meV_per_atom": 12}, "notes_on_the_results": {"notes": ["By their coarse meshes of k-points, the list's energies can be several meV off.", "The crystal's structure is within 0.1 Å of space group P-3m1.", "The crystal's relaxation began in space group P-3m1 with 15 atoms in the primitive cell, and didn't keep that symmetry.", "The pairs that F bridges at over 140° are Ag–F–Co at 4.24 Å (178°) and 4.26 Å (178°), all opposed; and Ag–F–Ag at 4.39 Å (180°) and 4.44 Å (180°), all parallel.", "This is the lowest state found from 14 collinear starts. The list's distances and energies, per Co, are from rougher runs with fewer k-points, on the structure relaxed from parallel spins. With the two compared states relaxed and with the full k-points, the best other state whose large spins aren't parallel lies 36 meV per Co higher. The list leaves out further states, from +91 up.", "The best other state, which lay at +57 meV per Co in the rougher runs, has relaxed into a structure that differs from the ground state's by a strain of up to 1.7% and shifts of up to 0.11 Å. A start with parallel spins that is relaxed from there reaches no clearly lower form.", "The electrons with a U may settle in several states, and this is the lowest that a search found in this cell. The orbitals with a U have less symmetry than the starting structure, and the atoms were free to follow.", "The ground state's Fermi level lies about 0.4 eV below a gap of about 0.3 eV, with 2 holes between them for every 15 atoms. It is a half-metal, with its gap in the minority spin.", "The crystal comes out as a metal with its U, which suits insulators: a U favours moments, and an order of charges or orbitals that would open a gap can be missed."]}}